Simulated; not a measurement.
{"formula": "ZrRh3B", "space_group": "Pm-3m", "property": "vacancy", "of": {"defect": "Zr vacancy", "charge": 0}, "method": {"name": "r²SCAN supercell, relaxed in a fixed cell", "program": "dft", "known_error": "In 25 pure metals the vacancy's energy was 0.3 eV from the measured one on average and up to 1.1 eV off; no alloy or metallic compound was checked, and of magnetic compounds only two oxides, whose O vacancies were 0.3 and 0.9 eV too high."}, "values": {"formation_energy_with_its_atom_put_in_its_element_eV": null, "element_as": null, "change_of_net_moment_muB": null}, "structure": {"cell": {"a": 4.11}, "sites": [["Zr", "1a", 0, 0, 0], ["Rh", "3c", 0, 0.5, 0.5], ["B", "1b", 0.5, 0.5, 0.5]], "relaxed_in": "r²SCAN", "starting_structure": "a calculated one from the Materials Project"}, "ground_state": {"method": "r²SCAN", "program": "dft", "energy_above_hull_meV_per_atom": 36, "magnetic_order": "none"}, "notes_on_the_results": {"notes": ["Its energy isn't settled. It seems to shift the Fermi level of so small a supercell, which can make its energy far too high. In a supercell of 60 atoms that repeats every 10.1 Å, the calculation gave 4.19 eV for the vacancy, against ω-Zr (space group P6/mmm, lower in r²SCAN than its usual form). A lone vacancy's energy in this crystal may be very different, so nothing here counts as a value. A learned potential (PET-OMat) gave DFT its first guess."]}, "run_times": {"this_property": ["The learned potential PET-OMat, relaxations of a supercell with a vacancy (59 atoms, 1 defect position): 35 s on 16 vCPUs (Intel Xeon).", "r²SCAN relaxation in a fixed cell, 3 runs (3×3×3 k-mesh): from 53 s (59 atoms, 4 steps) to 2.4 min (60 atoms, 8 steps) on 16 vCPUs (AMD EPYC), summing to 5.5 min.", "r²SCAN single point, 6 runs (59 atoms): from 20 s (3×3×3 k-mesh) to 3.4 min (192 k-points) on 16 vCPUs (AMD EPYC), summing to 11 min.", "r²SCAN single point, 2 runs (5 atoms): 7 s (324 k-points) and 23 s (2,304 k-points) on 4 vCPUs (AMD EPYC).", "Together these used 4.5 vCPU-hours.", "Its runs, timed or not, include those on the perfect crystal, but not any shared ones behind its element's energy."]}}